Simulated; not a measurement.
{"formula": "Ag3TaO4", "space_group": "C2/c", "property": "vacancy", "of": {"defect": "Ag vacancy", "site": ["Ag", "4a", 0, 0, 0], "charge": 0}, "method": {"name": "r²SCAN supercell, relaxed in a fixed cell", "program": "dft", "known_error": "In 25 pure metals the vacancy's energy was 0.3 eV from the measured one on average and up to 1.1 eV off, and five vacancies other than O's in compounds with a gap were 0.2 to 1.1 eV too low; no alloy or metallic compound was checked, and of magnetic compounds only two oxides, whose O vacancies were 0.3 and 0.9 eV too high."}, "notes": ["It is in a supercell of 64 atoms that repeats every 10.2 Å.", "In the compound the chemical potential of Ag is at most its element's, and wherever it is lower, the vacancy costs less by as much.", "Only the neutral defect was calculated, though in a crystal with a gap a charged one may cost less.", "An element's sites are numbered in the order in which the structure lists them.", "The values leave out spin–orbit coupling.", "The remaining notes are on the crystal's structure and ground state.", "r²SCAN puts Cu's and Ag's filled d levels too high, so such a compound's gap is typically 0.8 to 1.5 eV too narrow, and can close."], "caution": "Some of these results are doubtful; see the notes after them.", "structure": {"cell": {"a": 10.091, "b": 5.103, "c": 10.666, "beta": 115.65}, "sites": [["Ag", "4a", 0, 0, 0], ["Ag", "8f", 0.2304, 0.4526, 0.0875], ["Ta", "4e", 0, 0.5198, 0.25], ["O", "8f", 0.0866, 0.3093, 0.4085], ["O", "8f", 0.1389, 0.2704, 0.7289]], "relaxed_in": "r²SCAN", "starting_structure": "a calculated one from the Open Quantum Materials Database"}, "values": {"formation_energy_with_its_atom_put_in_its_element_eV": 0.83, "the_same_with_no_atom_moved_eV": 1.03, "element_as": "fcc Ag (space group Fm-3m)", "change_of_net_moment_muB": null}, "ground_state": {"method": "r²SCAN", "program": "dft", "energy_above_hull_meV_per_atom": 88, "magnetic_order": "none"}, "notes_on_the_results": {"notes": ["Of the sites that DFT relaxed, the cheapest is Ag1.", "Relaxing moves the nearest atoms: 4 O by 0.13 Å outwards on average.", "It has no moment in this cell, where both spins share an odd number of electrons equally, though a lone vacancy would have at least one unpaired. The crystal's gap in r²SCAN is 1.10 eV, and the vacancy leaves 1.0 holes in the valence band or near it. Electrons or holes crowd the band of so small a cell, and an estimate of that, 0.03 eV, has been taken off the energy.", "Many real oxides, nitrides and halides trap a hole on one or two anions beside a cation's vacancy, and a functional without exact exchange tends to spread it. So such a vacancy's empty levels may lie much deeper in the gap, and nothing here shows that it is a shallow acceptor.", "A learned potential (PET-OMat) gave DFT its first guesses, and found no other low minimum by pushing the atoms around this vacancy. Also relaxed: Ag2 from its first guess, 0.16 eV higher (its largest move is O's 0.24 Å); Ag2 from a pushed guess, 0.52 eV higher (its largest move is Ag's 1.46 Å and its shortest new contact is Ag–O at 2.17 Å)."]}, "run_times": {"this_property": ["The learned potential PET-OMat, relaxations of a supercell with a vacancy (63 atoms, 2 defect positions): 96 s on 16 vCPUs (AMD EPYC).", "r²SCAN relaxation in a fixed cell, 4 runs (6 k-points): from 20 s to 26 s (both of those: 63 atoms, 5 steps) on 16 vCPUs, summing to 92 s.", "r²SCAN single point, 9 runs (63 atoms): from 9 s (6 k-points) to 29 s (6 k-points, spin-polarised) on 16 vCPUs, summing to 3.3 min.", "r²SCAN single point, 2 runs (16 atoms): 8 s (24 k-points) and 10 s (64 k-points) on 4 vCPUs (AMD EPYC).", "Together these used 1.7 vCPU-hours.", "Its runs, timed or not, include those on the perfect crystal, but not any shared ones behind its element's energy."]}}